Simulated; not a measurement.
{"formula": "Y3ZnTe", "space_group": "C2/m", "property": "magnetic ground state among collinear orders", "method": {"name": "r²SCAN+rVV10", "program": "dft", "known_error": "On metals with no moment on V to Ni or in an f shell in our tests, it told rightly whether a magnet has a net moment or is an antiferromagnet in 4 of 7, gave moments to 7 of 18 that have no magnetic order, and made weak magnets' moments several times too large. Its competing phases and elements may have used any of our builds. Put on one zero, their energies agreed within 0.13 meV per atom in nine of ten, but about one magnetic run in fifty ended in another state."}, "notes": ["The moments are spins alone, and a site's is that within a sphere whose radius is about 0.4 of its atom's shortest bond.", "A label such as Y1 counts that element's sites, in the structure's order.", "The values with spin–orbit coupling rest on a further run, with no atom moved and the spins started along c. All the others leave it out.", "r²SCAN+rVV10 can give a metal moments that are too large, or that the real one lacks, and can choose the wrong order."], "caution": "Some of these results are doubtful; see the notes after them.", "values": {"magnetic_order": "antiferromagnetic", "kind_of_order_is_decided_in_this_method": false, "net_moment_μB_per_formula_unit": 0.0, "site_moments_μB": {"Y1": [0.23, -0.23], "Y2": [0.19, -0.19]}, "with_spin_orbit": {"sizes_of_spin_moments_μB": {"Y": {"from": 0.03, "to": 0.24}}}, "without_it_on_the_same_k_points": {"sizes_of_spin_moments_μB": {"Y": {"from": 0.03, "to": 0.23}}}, "list_of_orders": [{"order": "the ground state's order (spins opposed in all of the Y1–Y1 pairs at 3.04 Å, none at 3.96 Å, none of the Y1–Y2 pairs at 4.51 Å, none at 6.00 Å and none at 6.05 Å)", "energy_meV_per_magnetic_atom": -12.2}, {"order": "spins opposed in all of the Y1–Y1 pairs at 3.04 Å, none at 3.96 Å, half of the Y1–Y2 pairs at 4.51 Å, half at 6.00 Å and half at 6.05 Å", "energy_meV_per_magnetic_atom": -9.2}, {"order": "spins opposed in all of the Y1–Y1 pairs at 3.04 Å, all at 3.96 Å, half of the Y1–Y2 pairs at 4.51 Å, half at 6.00 Å and half at 6.05 Å", "energy_meV_per_magnetic_atom": -8.4}, {"order": "spins opposed in all of the Y1–Y1 pairs at 3.04 Å, none at 3.96 Å, all of the Y1–Y2 pairs at 4.51 Å, all at 6.00 Å and all at 6.05 Å", "energy_meV_per_magnetic_atom": -4.7}, {"order": "parallel spins", "energy_meV_per_magnetic_atom": 0}]}, "structure": {"cell": {"a": 22.128, "b": 3.968, "c": 6.215, "beta": 98.74}, "sites": [["Y", "4i", -0.0008, 0, 0.2553], ["Y", "4i", 0.1948, 0, 0.0968], ["Y", "4i", 0.3686, 0, 0.4307], ["Zn", "4i", 0.2329, 0, 0.6075], ["Te", "4i", 0.413, 0, 0.9509]], "relaxed_in": "r²SCAN+rVV10", "starting_structure": "a calculated one from the Alexandria database"}, "ground_state": {"method": "r²SCAN+rVV10", "program": "dft", "energy_above_hull_meV_per_atom": 51}, "notes_on_the_results": {"notes": ["By their coarse meshes of k-points, the list's energies can be several meV off.", "The magnetic order is undecided, since the lowest states are too close to rank with confidence. One of them has a net moment of 0.4 μB per formula unit, and the values are for another. Spins are opposed in all of the Y1–Y1 pairs at 3.04 Å and in none at 3.18 Å. The pairs that Te bridges at over 140° are Y–Te–Y at 6.01 Å (148°) and 6.06 Å (151°), all parallel.", "This is the lowest state found from 27 collinear starts. The list's distances and energies, per magnetic atom, are from rougher runs with fewer k-points, on the structure relaxed from parallel spins. With the two compared states relaxed and with the full k-points, this state lies 13.1 meV per magnetic atom below parallel spins. The list leaves out further states, from +1.5 up. The atoms that count as magnetic here are 2/3 of the Y."]}}